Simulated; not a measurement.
{"title": "Selective deposition: binding and first reactions of hexyne [3-hexyne] on TiN(111), with a full layer of O in the places of the next N, and H on one O in three", "notation": "A star marks what is bound to the surface. ·H marks a molecule or ligand that has taken up a hydrogen.", "series": [{"series": "Selective deposition: hexyne [3-hexyne] on each surface", "what_changes": "the surface"}, {"series": "Selective deposition: each inhibitor on TiN(111), with a full layer of O in the places of the next N, and H on one O in three", "what_changes": "the inhibitor"}], "method": {"slab": "The slab was cut from the bulk crystal, with 7 atomic layers, of which 4 are Ti. The lowest 3 are held at the bulk's places. A held layer of O covers its back. For this record DFT relaxed all but the 48 held atoms of the slab's 112 (Ti₄₈N₃₆H₄O₂₄), in a periodic cell of 10.35 by 10.35 Å at 120° (0.93 nm²) that is 32.5 Å high.", "dft": "Plane-wave PAW DFT, with a cutoff of 540 eV (around which the plane waves fade out), a 3×3 mesh of k-points shifted from Γ by 0.5 and 0.5 of a step, Gaussian smearing of 0.2 eV and a dipole correction. Each gas is one molecule in a box, at the same cutoff. Structures were converged on r²SCAN+rVV10's own forces, to 0.03 eV/Å unless a doubt says otherwise, by our optimiser, in which a learned potential only chooses the next point. Each energy is then a single point with a search for lower electronic states, magnetic ones included. The values in optB88-vdW, rev-vdW-DF2 and RPBE are such single points on r²SCAN+rVV10's structures, and not those methods' own minima or saddles. RPBE has no dispersion term, so can put a state that dispersion binds, as it does a large adsorbed molecule, far too high.", "search_for_poses": "Poses of the whole molecule were proposed by the learned potential PET-MAD-S 1.6.0 and another learned potential, from 240 starts and by brief heating. DFT relaxed 6 of the lowest. The bound state is the lowest that stayed whole, of those and of the reactions' own starts, and a lower one may exist.", "search_for_reactions": "The sorts of reaction were chosen by rule, from the molecule's groups and the face's sites. Each was searched with the potential PET-MAD (PET-MAD-S 1.6, learned from r²SCAN without spin), with D3(BJ) added, from many docked starts at a few sites of each kind and from the lowest poses, by climbing from half-made bonds and by driving them. DFT followed the likeliest paths of the likeliest sorts, going by their tops and by how firmly their products are held. A product is its own path's, where one was joined, and a lower one may lie at another site. A saddle has a negative curvature in DFT, and was followed down on both sides. No barrier was searched for between the gas, the bound state and a path's own start. A lower path, or another reaction altogether, may exist.", "warnings": "The optimiser's points go through the program's interface for dynamics, which can warn of a trajectory's energy whenever the search jumps to an unrelated structure. A real change of electronic state at a given structure shows against its single point, and is then listed as a doubt.", "states": "All of these are r²SCAN+rVV10's, unless a key names another method. An atom's number is its place in the cell, and a bonded neighbour is any atom within about 1.3 times the sum of the covalent radii, which at a saddle can be a mere contact. Energies count from the surface before the step, with any arriving gas far away. An imaginary wavenumber is from DFT's curvature along a direction that the optimiser's model gave, so its size is a lower limit. Atoms' moments are Hirshfeld's. Where a molecule has no bound empty level, its LUMO is a state of its box. The dipole is the whole cell's, and is positive where its positive end is on top. Lists of vibrations hold the other atoms still, and so can give a smaller imaginary one. Positions are those of the molecule and the atoms that hold it, with the vacuum along +z."}, "known_errors": ["This method's transition states missed our check against measurements: r²SCAN+rVV10 put 18 of 19, mostly of small molecules on silicon and metals, lower against the gas than experiments do, and was off by 0.38 eV on average (76% of their mean size, or 3.7 decades in a rate at 250 °C), and rev-vdW-DF2 by 0.30 eV (59%). A second check judged r²SCAN+rVV10's mean errors by pass marks that we fixed beforehand. Its measurements are mostly of small molecules, and its desorptions mostly of weakly bound ones, near 200 K. The 55 free-energy barriers to desorption from metals were 22% off, mostly too high, which passes, but is no better than guessing one value for all (rev-vdW-DF2 was 30% off, mostly too low, and misses). Without Au and Ag r²SCAN+rVV10's error is 32%, which would miss. The 31 on bare oxides and graphite were 18% off, which passes (rev-vdW-DF2 was 29% off, and misses). The 20 prefactors of desorption were 1.5 decades off, mostly too high, which only just passes, but is no better than guessing one value for all. The 16 free-energy barriers to a first reaction on metals were 26% off, mostly too low, which misses (rev-vdW-DF2 was 26% off, mostly too low, and misses). The 14 free-energy barriers to a layer's decomposition on metals were 51% off, mostly too high, which misses, and is no better than guessing one value for all (rev-vdW-DF2 was 50% off, and misses). The worst was four times too high, in a perfect layer that left its fragments no free site, and 3 more layers gave no value. The 10 chances that a precursor reacts at a collision were 4.2 decades off, too high in 8, which misses, and is no better than guessing one value for all (rev-vdW-DF2 was 4.0 decades off, too high in 8, and misses). About half of those references are our estimates from the dose that saturates a face, whereas the calculation is for its best site. The 12 chances that H₂ or CH₄ reacts at a collision with a metal were 1.6 decades off, too high in 12, which passes (rev-vdW-DF2 was 1.0 decades off, too high in 10, and passes). The 43 full layers' densities were 27% off, which misses. On metals the outcome was right for 42 of 43 molecules that react on heating, and 18 of 27 that leave whole, which misses. Another 5 of its slowest cases hadn't ended. No rate was checked for a precursor of Mo, Ru or Hf, on a native oxide, or for any precursor on a layer.", "In r²SCAN+rVV10, 39 bound states moved by 0.02 eV on average (1% of the binding), and by 0.2 eV at most. The tops of 34 fastest reactions moved by 0.11 eV (11% of the barrier): four were lower by 0.1 to 0.5 eV, and three were higher, the worst by 0.8 and 1.2 eV. Once a slower reaction's top fell by 0.5 eV, which made it the fastest. Both searches share their potentials and their rules for sites, so they can miss the same path.", "Outside the rates, energies are electronic ones, extrapolated to no smearing, with no zero-point, thermal or entropy terms and no spin–orbit coupling. They hold for this slab and coverage, and the slab's size wasn't varied for this case.", "The face is one ideal slab, without steps, defects or impurities other than any that its description names, and it carries one such molecule in each cell.", "These are calculated steps on ideal slabs, and no forecast of whether or where a film grows, even where the methods agree. A rule that we built on such steps called 22 of 50 published cases of selective deposition rightly (44%), where always saying “no selectivity” gets 25.", "Our oxidised TiN ends in a closed, ordered layer, in which each O is bonded to three Ti, with no terminal OH or open Ti. In r²SCAN+rVV10 at 250 °C, eight inhibitors reacted 3 to 26 decades more slowly on it than on our amorphous TiO₂, so a real, disordered oxide on TiN may be far more reactive."], "doubts": ["The full, ordered layer is an idealised ending."], "binding": {"value": {"quantity": "adsorption energy, which is negative where it binds. With its sign turned it's the barrier to desorption, if none lies in the way of adsorption", "eV": {"r²SCAN+rVV10": -0.87, "optB88-vdW": -0.98, "rev-vdW-DF2": -0.79, "RPBE": 0.09}, "agreement": "The slab's 3 methods with dispersion agree on the sign, and span 0.19 eV, or 22% of r²SCAN+rVV10's value. RPBE, without dispersion, has the opposite sign to r²SCAN+rVV10."}, "relaxed_poses_above_the_lowest_in_r²SCAN+rVV10_eV": "0.00, 0.00, 0.03, 0.07, 0.10, 0.11. These are the relaxations' own energies, before any search for a lower magnetic state.", "shortest_distances_Å": {"its C to the face's H": 2.09}, "states": {"the surface alone": {"bonded_neighbours_Å": {"H86": "O85 0.96"}, "bader_charges_e": {"H86": 0.61}, "work_function_eV": 3.53, "dipole_e_Å": 1.23}, "the free molecule": {"bonded_neighbours_Å": {"C113": "H121 1.09, H119 1.09, H120 1.09, C114 1.53", "C115": "C116 1.21, C114 1.45", "C116": "C115 1.21, C117 1.45"}, "bader_charges_e": {"C113": 0.06, "C115": -0.21, "C116": -0.21}, "homo_lumo_gap_eV": {"r²SCAN+rVV10": 5.93}}, "the bound molecule": {"bonded_neighbours_Å": {"H86": "O85 0.98", "C113": "H121 1.09, H119 1.09, H120 1.09, C114 1.53", "C115": "C116 1.21, C114 1.46", "C116": "C115 1.21, C117 1.46"}, "bader_charges_e": {"H86": 0.62, "C113": 0.04, "C115": -0.22, "C116": -0.22, "sum over the atoms from the gas": 0.05}, "work_function_eV": 3.46, "dipole_e_Å": 1.27}}, "vibrations": {"method": "r²SCAN+rVV10, harmonic, with imaginary wavenumbers written as negative", "moving_atoms": "C6H10", "zero_point_energy_less_the_reactants_eV": 0.03, "wavenumbers_per_cm": [3108, 3107, 3093, 3092, 3044, 3044, 3014, 3012, 3008, 3007, 2303, 1503, 1501, 1489, 1486, 1466, 1462, 1395, 1392, 1337, 1330, 1284, 1283, 1158, 1108, 1105, 1087, 1082, 990, 931, 784, 782, 701, 516, 483, 401, 316, 258, 211, 188, 131, 123, 115, 94, 91, 40, 32, 17]}, "positions_Å": "O85 7.76 7.47 15.37; H86 7.76 7.47 16.35; C113 8.95 4.70 18.29; C114 7.58 5.41 18.33; C115 7.69 6.86 18.35; C116 7.81 8.06 18.35; C117 7.91 9.51 18.35; C118 6.55 10.20 18.31; H119 9.51 5.04 17.42; H120 8.80 3.62 18.23; H121 9.53 4.93 19.18; H122 7.02 5.08 19.22; H123 7.00 5.11 17.46; H124 8.47 9.83 19.24; H125 8.50 9.82 17.48; H126 5.98 9.86 17.44; H127 6.68 11.29 18.25; H128 5.97 9.98 19.21"}, "reactions": [{"sort": "addition of the face's O–H across its C≡C bond", "equation": "O–H* + hexyne → O–(hexyne·H)*", "outcome": "DFT joined no sound path from the reactants to the product. A further search near the proposed top found a saddle.", "doubts": ["Some of these results are doubtful; see the notes after them."], "values": [{"quantity": "barrier, from the bound molecule to the highest saddle", "eV": {"r²SCAN+rVV10": 0.94, "optB88-vdW": 0.91, "rev-vdW-DF2": 0.92, "RPBE": 0.92}, "agreement": "The slab's 3 methods with dispersion span 0.03 eV, or 3% of r²SCAN+rVV10's value."}, {"quantity": "energy of the highest saddle, from the reactants apart", "eV": {"r²SCAN+rVV10": 0.07, "optB88-vdW": -0.07, "rev-vdW-DF2": 0.12, "RPBE": 1.01}, "agreement": "The slab's 3 methods with dispersion disagree on the sign, and span 0.19 eV, about a value near zero. RPBE, without dispersion, has the same sign as r²SCAN+rVV10."}, {"quantity": "reaction energy with all the products on the surface, from the reactants apart", "eV": {"r²SCAN+rVV10": -1.4, "optB88-vdW": -1.45, "rev-vdW-DF2": -1.31, "RPBE": -0.22}, "agreement": "The slab's 3 methods with dispersion agree on the sign, and span 0.14 eV, or 10% of r²SCAN+rVV10's value. RPBE, without dispersion, has the same sign as r²SCAN+rVV10."}], "states": [{"state": "the saddle", "lengths_Å": {"H86–C115": 1.18, "C116–O85": 3.4, "O85–H86": 1.55}, "imaginary_wavenumber_per_cm": 164, "bonded_neighbours_Å": {"O85": "Ti76 2.00, Ti73 2.01, Ti77 2.02", "H86": "C115 1.18", "C115": "H86 1.18, C116 1.27, C114 1.50", "C116": "C115 1.27, C117 1.43"}, "bader_charges_e": {"O85": -1.23, "H86": 0.27, "C115": 0.04, "C116": -0.38}, "moments_muB": {"cell": 0.63, "O85": -0.02, "H86": 0.03, "C115": 0.02, "C116": 0.39}, "work_function_eV": 3.47, "dipole_e_Å": 1.26}, {"state": "the surface after the step", "is": "a minimum", "energy_eV": -1.4, "lengths_Å": {"H86–C116": 1.08, "C115–O85": 1.42, "O85–H86": 2.58}, "bonded_neighbours_Å": {"O85": "C115 1.42, Ti76 2.17, Ti77 2.17, Ti73 2.19", "H86": "C116 1.08", "C115": "C116 1.33, C114 1.50, O85 1.42", "C116": "H86 1.08, C115 1.33, C117 1.49"}, "bader_charges_e": {"O85": -1.29, "H86": 0.05, "C115": 0.4, "C116": 0.0, "sum over the atoms from the gas": 0.56}, "work_function_eV": 3.54, "dipole_e_Å": 1.23}], "vibrations_at_its_top": {"method": "r²SCAN+rVV10, harmonic, with imaginary wavenumbers written as negative", "moving_atoms": "C6H11O", "zero_point_energy_less_the_reactants_eV": -0.1, "wavenumbers_per_cm": [3114, 3107, 3093, 3086, 3068, 3019, 3016, 3012, 3010, 2822, 1980, 1754, 1504, 1498, 1492, 1486, 1467, 1408, 1398, 1383, 1334, 1318, 1287, 1259, 1225, 1126, 1087, 1077, 1064, 1024, 996, 915, 882, 810, 752, 745, 480, 465, 435, 414, 392, 314, 289, 247, 199, 172, 128, 105, 96, 85, 40, 32, 29, -175]}, "positions_Å": {"the saddle": "Ti73 -4.33 7.46 14.30; Ti76 -1.73 5.96 14.29; Ti77 -1.71 8.98 14.27; O85 -2.58 7.46 15.29; H86 -2.43 7.81 16.79; C113 -1.14 5.93 18.49; C114 -0.93 7.44 18.39; C115 -2.16 8.13 17.89; C116 -3.00 8.99 18.30; C117 -4.12 9.88 18.28; C118 -3.77 11.37 18.34; H119 -1.44 5.51 17.53; H120 -1.91 5.69 19.23; H121 -0.20 5.45 18.80; H122 -0.14 7.65 17.66; H123 -0.64 7.86 19.35; H124 -4.65 9.65 17.32; H125 -4.84 9.61 19.07; H126 -3.21 11.60 19.25; H127 -4.68 11.97 18.36; H128 -3.16 11.65 17.48", "the surface after the step": "Ti73 -4.37 7.46 14.27; Ti76 -1.70 5.92 14.26; Ti77 -1.70 9.00 14.25; O85 -2.57 7.47 15.51; H86 -1.83 9.45 16.98; C113 -1.89 5.40 18.14; C114 -3.05 6.26 17.62; C115 -2.58 7.51 16.93; C116 -2.17 8.61 17.56; C117 -2.21 8.82 19.04; C118 -3.10 10.01 19.39; H119 -1.20 5.17 17.33; H120 -2.26 4.47 18.56; H121 -1.33 5.93 18.91; H122 -3.69 6.55 18.45; H123 -3.67 5.68 16.94; H124 -2.54 7.93 19.57; H125 -1.19 9.02 19.40; H126 -2.78 10.91 18.87; H127 -3.09 10.21 20.47; H128 -4.14 9.81 19.10"}, "notes_on_the_results": {"doubts": ["Its saddle is that of one stage of the reaction, and wasn't joined to the reactants and the product, so a higher one may lie on the way.", "The single point of the saddle, whose energy is the one used, lies 0.11 eV below the run that made its structure, so the two are probably in different electronic states."]}}], "other_sorts_that_were_searched": [{"sort": "scission of one of its C–H bonds", "equation": "hexyne → C₆H₉* + H*, by C–H scission", "outcome": "The potential ranked it behind those above, so DFT didn't follow it."}], "rates": {"about": "Rates are by transition-state theory, from each named method's energies on r²SCAN+rVV10's structures, with a value for each temperature. The spread is the range of the methods' logarithms. rev-vdW-DF2 and optB88-vdW are close kin, so their agreement shows little. Gases are ideal, with their translation, rigid rotation, symmetry number and spin. Calculated vibrations are r²SCAN+rVV10's harmonic ones, of the whole molecule and of the surface's light atoms that it engages. A small imaginary one counts as real, and any under 50 cm⁻¹ is raised to that. Every site is taken to cover 0.2 nm², to match the calculated one, to ignore its neighbours and to trap each molecule that strikes it while it's empty. Desorption follows from that by detailed balance. “At once” marks a constant over kT/h, about 10¹³ s⁻¹, where this theory fails and no spread is given. A reaction's rate is how fast an unreacted site is converted for good, if that were its only reaction. A product can fall back until its by-product leaves, or until a further step uses it up, which is assumed to take a second. Only the time that a site spends unreacted is counted, so a rate can exceed that step's. The rate includes the wait for a molecule, so it can't exceed the collisions, and methods that all reach that limit may still differ on the barrier. Tunnelling, other conformers and a weakly bound molecule's free gliding are left out, so the spread isn't the whole error. These are single steps on an ideal face, and not rates of growth.", "celsius": [150, 250, 350, 450], "gas_pressure_Pa": 10, "log10_collisions_with_a_site_per_second": [4.5, 4.4, 4.4, 4.3], "the_whole_molecule": {"vibrations": "calculated", "entropy_of_adsorption_J_per_mol_K_at_250_C_and_1_bar": -174, "desorption": {"log10_prefactor_per_second_at_250_C": 17.3, "arrhenius_activation_energy_eV_at_250_C": {"r²SCAN+rVV10": 0.76, "rev-vdW-DF2": 0.69, "optB88-vdW": 0.87}, "log10_rate_constant_per_second": {"r²SCAN+rVV10": [8.2, 9.9, 11.1, 11.9], "rev-vdW-DF2": [9.1, 10.7, 11.7, 12.4], "optB88-vdW": [6.9, 8.9, 10.2, 11.1], "spread": [2.2, 1.8, 1.5, 1.3]}}, "log10_share_of_sites_taken_if_it_did_not_react": {"r²SCAN+rVV10": [-3.7, -5.5, -6.7, -7.6], "rev-vdW-DF2": [-4.6, -6.2, -7.3, -8.1], "optB88-vdW": [-2.4, -4.5, -5.8, -6.8], "spread": [2.2, 1.7, 1.5, 1.3]}}, "reactions": [{"equation": "O–H* + hexyne → O–(hexyne·H)*", "note": "By r²SCAN+rVV10 at 250 °C its product mostly falls back, so its rate rests on the assumed further step, and would be higher if that is quicker.", "vibrations": "calculated", "over_its_transition_state_from_the_bound_molecule": {"log10_prefactor_per_second_at_250_C": 12.5, "arrhenius_activation_energy_eV_at_250_C": {"r²SCAN+rVV10": 0.8, "rev-vdW-DF2": 0.78, "optB88-vdW": 0.78}, "log10_rate_constant_per_second": {"r²SCAN+rVV10": [3.0, 4.8, 6.0, 6.9], "rev-vdW-DF2": [3.2, 5.0, 6.2, 7.0], "optB88-vdW": [3.2, 5.0, 6.2, 7.1], "spread": [0.2, 0.2, 0.2, 0.2]}}, "log10_reverse_rate_constant_per_second": {"r²SCAN+rVV10": [-1.5, 1.4, 3.5, 5.0], "rev-vdW-DF2": [-1.2, 1.7, 3.7, 5.2], "optB88-vdW": [-0.5, 2.2, 4.2, 5.6], "spread": [1.0, 0.8, 0.7, 0.6]}, "log10_rate_of_first_reaching_its_product_per_site_per_second": {"r²SCAN+rVV10": [-0.8, -0.7, -0.7, -0.7], "rev-vdW-DF2": [-1.4, -1.3, -1.2, -1.0], "optB88-vdW": [0.8, 0.5, 0.4, 0.3], "spread": [2.2, 1.8, 1.6, 1.3]}, "log10_rate_per_site_per_second": {"r²SCAN+rVV10": [-0.8, -2.2, -4.2, -5.6], "rev-vdW-DF2": [-1.5, -3.0, -4.9, -6.2], "optB88-vdW": [0.7, -1.7, -3.8, -5.3], "spread": [2.2, 1.3, 1.1, 0.9]}}]}, "run_times": ["placing of the adsorbate's starts, by geometry alone: 4 s on 4 vCPUs (AMD EPYC).", "relaxations with a learned potential, and not DFT, 2 runs (128 atoms): 1 to 34 s each on one shared H100.", "anneals by molecular dynamics, and relaxations with a learned potential, and not DFT, 2 runs (128 atoms): 38 to 57 s each on one shared H100.", "search for poses with the learned potential PET-MAD-S 1.6.0 and D3 (128 atoms): 1,103 s on 16 vCPUs (Intel Xeon).", "r²SCAN+rVV10 relaxation, with the learned potential PET-MAD choosing the steps, 10 runs (112 to 128 atoms): 139 to 564 s each on 16 vCPUs (AMD EPYC, Intel Xeon).", "r²SCAN+rVV10 single point, with a search for lower electronic states, 6 runs (112 to 128 atoms): 655 to 1,588 s each on 16 vCPUs (AMD EPYC, Intel Xeon).", "r²SCAN+rVV10 relaxation of a molecule in the DFT code, with the learned potential PET-MAD choosing the steps (16 atoms): 26 s on 8 vCPUs (AMD EPYC).", "r²SCAN+rVV10 single point of a molecule in the DFT code, with a search for lower electronic states (16 atoms): 35 s on 8 vCPUs (AMD EPYC).", "search for the step's paths with the learned potential PET-MAD and D3(BJ), 2 runs (128 atoms): 5,528 to 7,418 s each on 16 vCPUs (AMD EPYC).", "r²SCAN+rVV10 search for saddles and their ends in the DFT code, with the learned potential PET-MAD choosing the steps (128 atoms): 54,266 s on 16 vCPUs (Intel Xeon).", "search for the lowest product with the learned potential PET-MAD and D3(BJ) (128 atoms): 481 s on 16 vCPUs (Intel Xeon).", "r²SCAN+rVV10 search near a path's top in the DFT code, with the learned potential PET-MAD choosing the steps (128 atoms): 6,505 s on 16 vCPUs (Intel Xeon).", "rev-vdW-DF2 single point, with a search for lower electronic states (128 atoms): 709 s on 32 vCPUs (Intel Xeon).", "optB88-vdW single point, with a search for lower electronic states (128 atoms): 475 s on 32 vCPUs (Intel Xeon).", "RPBE single point, with a search for lower electronic states (128 atoms): 207 s on 32 vCPUs (AMD EPYC).", "rev-vdW-DF2 single point of a molecule in the DFT code, with a search for lower electronic states (16 atoms): 27 s on 8 vCPUs (AMD EPYC).", "optB88-vdW single point of a molecule in the DFT code, with a search for lower electronic states (16 atoms): 27 s on 8 vCPUs (AMD EPYC).", "RPBE single point of a molecule in the DFT code, with a search for lower electronic states (16 atoms): 27 s on 8 vCPUs (Intel Xeon).", "rev-vdW-DF2 single point, with a search for lower electronic states, 3 runs (112 to 128 atoms): 385 to 530 s each on 16 vCPUs (AMD EPYC).", "optB88-vdW single point, with a search for lower electronic states, 3 runs (112 to 128 atoms): 299 to 499 s each on 16 vCPUs (AMD EPYC).", "RPBE single point, with a search for lower electronic states, 3 runs (112 to 128 atoms): 299 to 383 s each on 16 vCPUs (AMD EPYC).", "r²SCAN+rVV10 force constants by finite differences in the DFT code, 7 runs (112 to 128 atoms): 485 to 11,876 s each on 16 vCPUs (AMD EPYC, Intel Xeon).", "r²SCAN+rVV10 force constants by finite differences in the DFT code (16 atoms): 436 s on 8 vCPUs (AMD EPYC)."]}